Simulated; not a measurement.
{"formula": "BaReO4", "space_group": "I4_1/a", "property": "altermagnetism and spin splitting", "method": {"name": "r²SCAN", "program": "dft", "known_error": "Its classing of a given order agreed with a second analysis for all 137 antiferromagnets in our tests, so it is as sure as the calculated order and structure."}, "notes": ["These values belong to the calculated collinear order, which may well not be the real one, and another order would have others.", "The values leave out spin–orbit coupling.", "The remaining notes are on the crystal's structure and ground state.", "The magnetic orders were compared without spin–orbit coupling, which is strong on Re, and can change which is lowest.", "r²SCAN can choose the wrong magnetic order, or give one to a crystal that really has none."], "caution": "The crystal's structure or ground state is in some doubt; see the notes after the results.", "values": {"is_altermagnet": false, "largest_spin_moment_within_a_sphere_μB": 0.31}, "structure": {"origin_choice": 2, "cell": {"a": 5.698, "c": 12.553}, "sites": [["Ba", "4a", 0, 0.25, 0.125], ["Re", "4b", 0, 0.25, 0.625], ["O", "16f", 0.1198, 0.0031, 0.693]], "relaxed_in": "r²SCAN", "starting_structure": "a calculated one, made by putting other elements into a structure from the Materials Project or the Crystallography Open Database and relaxing it with the learned potential PET-OMat"}, "ground_state": {"method": "r²SCAN", "program": "dft", "energy_above_hull_meV_per_atom": 21, "magnetic_order": "antiferromagnetic"}, "notes_on_the_results": {"notes": ["In the calculated order, spins are opposed in 1/4 of the Re–Re pairs at 4.24 Å and in half at 5.70 Å. The real crystal's pattern can be another.", "It isn't an altermagnet, since a translation takes one spin's atoms to the other's, which makes the two spins' bands the same at every k-point. None of the orders that were searched is one.", "The remaining notes are on the crystal's structure and ground state.", "Without a U, the gap in r²SCAN of a compound with moments on an open d shell can be several times too narrow."]}}